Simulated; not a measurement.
{"formula": "C6H10O", "space_group": "P2_12_12_1", "property": "orbital make-up of the electronic states", "method": {"name": "r²SCAN+rVV10, with Löwdin's projections of the states", "program": "our DFT code", "known_error": "In our tests on 61 crystals, our DFT code and VASP agreed within 0.05 eV on a centre and 1 point on a share nine times in ten, but another choice of orbitals often changes a share by 10 to 60% of itself, and typically moves a centre by 0.1 eV, or by 0.3 for an early metal's d and 0.7 for a metal's p."}, "notes": ["Our DFT code projects the states on free atoms' orbitals, made orthogonal by Löwdin's method, and our own script averages over energy, so counts and shares are approximate.", "A shell's centre is the mean energy of the middle 80% of its filled states, over all its element's atoms, and its marks are the means around their 10% and 90% points. Its count includes its share of the bonds, so a formally empty shell has one too.", "What a shell has below the lowest energy that is counted, as in the 2s bands of N, O and F, is left out, so its count can be short.", "Energies are from the valence-band top, and states are counted down to −12 eV. A shell may have gaps between its marks, so its centre is a mean and needn't be a level. Weight in a distant band can pull a mark far out, and the centre too.", "The shares of the highest filled and the lowest empty state are means over any states that are degenerate with them. Those within 0.3 eV can differ, since a flatter band nearby can outweigh that state.", "The rest of the states lies in shells that aren't named, such as most elements' outer s, or in no orbital, as between the atoms.", "The remaining notes are on the crystal's structure and ground state.", "In a crystal of molecules, the gap in r²SCAN+rVV10 was typically 35 to 45% narrower than by G₀W₀ in our tests."], "structure": {"cell": {"a": 5.166, "b": 6.993, "c": 14.673}, "sites": [["C", "4a", -0.032, 0.1717, 0.4091], ["C", "4a", 0.0591, 0.3141, 0.1106], ["C", "4a", 0.1006, 0.4845, 0.0465], ["C", "4a", 0.2381, 0.9981, 0.7973], ["C", "4a", 0.2126, 0.8164, 0.349], ["C", "4a", 0.2212, 0.177, 0.3586], ["H", "4a", 0.0952, 0.1797, 0.0747], ["H", "4a", 0.0415, -0.0048, 0.7696], ["H", "4a", 0.0295, 0.9717, 0.5123], ["H", "4a", 0.1266, 0.8196, 0.9107], ["H", "4a", 0.1449, 0.1994, 0.9039], ["H", "4a", 0.2015, 0.3204, 0.1659], ["H", "4a", 0.1328, 0.0084, 0.2383], ["H", "4a", 0.2983, 0.4927, 0.0203], ["H", "4a", 0.239, 0.6941, 0.3034], ["H", "4a", 0.266, 0.6884, 0.8211], ["O", "4a", 0.1714, 0.8121, 0.0849]], "relaxed_in": "r²SCAN+rVV10", "starting_structure": "a measured one from the Crystallography Open Database"}, "values": {"filled_shells": {"C 2p": {"electrons_per_atom": 2.9, "centre_eV": -4.63, "lower_mark_eV": -8.4, "upper_mark_eV": -2.2}, "H 1s": {"electrons_per_atom": 0.7, "centre_eV": -4.78, "lower_mark_eV": -9.5, "upper_mark_eV": -2.3}, "O 2p": {"electrons_per_atom": 4.6, "centre_eV": -3.35, "lower_mark_eV": -6.6, "upper_mark_eV": -0.1}}, "shares_within_0.3_eV_of_the_valence_band_top_percent": {"O 2p": 63, "C 2p": 28, "H 1s": 6, "the rest": 4}, "shares_within_0.3_eV_of_the_conduction_band_bottom_percent": {"C 2p": 54, "O 2p": 26, "H 1s": 12, "the rest": 7}, "shares_of_the_highest_filled_state_percent": {"O 2p": 63, "C 2p": 29, "H 1s": 5, "the rest": 3}, "shares_of_the_lowest_empty_state_percent": {"C 2p": 42, "H 1s": 22, "O 2p": 21, "the rest": 15}}, "ground_state": {"method": "r²SCAN+rVV10", "program": "our DFT code", "energy_above_hull_meV_per_atom": 100, "magnetic_order": "none"}, "notes_on_the_results": {"notes": ["The remaining notes are on the crystal's structure and ground state.", "Its volume ends 8% smaller than in the measured structure from which it began. The calculation leaves out thermal and zero-point expansion."]}, "run_times": {"this_property": ["Our DFT code, r²SCAN+rVV10 single point with density of states (68 atoms, 60 k-points, 352-point k-mesh for the density of states): 2.4 min on 16 vCPUs (AMD EPYC)."]}}